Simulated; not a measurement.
{"formula": "ZnSe", "space_group": "P6_3mc", "property": "surface energy and band edges", "of": {"face": "(1 0 -1 0)", "termination": "ZnSe, with ZnSe at 1.16 Å beneath it as cut"}, "method": {"name": "r²SCAN on a slab, with HSE06 for the band edges that are marked so", "program": "dft", "known_error": "In our tests on ten faces, ionisation energies were on average 0.4 eV off in HSE06 and 0.8 in r²SCAN, and up to 1.1 and 1.7 too low (MgO), and seven faces' affinities 0.3 and 0.4 eV off on average, and up to 0.9 and 1.2; the surface energy is untested."}, "notes": ["The band edges given are the crystal's own.", "The surface stress is rough: in our test on one face of a metal, it went from 0.8 to 1.9 N/m with the mesh and the thickness.", "The cut breaks 10.2 Zn–Se (2.45 Å) bonds per nm², for the two new faces together.", "The slab is bare and stoichiometric. A learned potential (PET-OMat) chose its cut and starting positions, from which r²SCAN relaxed it, with its middle held. A reconstruction may have been missed.", "The remaining notes are on the crystal's structure and ground state.", "A crystal with this formula and space group has been made, but this one began from another, predicted structure, and needn't have the same arrangement of atoms.", "The gap in r²SCAN is typically 20 to 30% too narrow, by our tests."], "caution": "Some of these results are doubtful; see the notes after them.", "structure": {"cell": {"a": 4.005, "c": 19.65}, "sites": [["Zn", "2a", 0, 0, 0], ["Zn", "2b", "1/3", "2/3", 0.1669], ["Zn", "2b", "1/3", "2/3", 0.8333], ["Se", "2a", 0, 0, 0.1251], ["Se", "2b", "1/3", "2/3", 0.2917], ["Se", "2b", "1/3", "2/3", 0.9581]], "relaxed_in": "r²SCAN", "starting_structure": "a calculated one from the Alexandria database", "slab": {"atoms": 60, "thickness_A": 17.3, "surface_cell": {"a": 4.0, "b": 19.65, "gamma": 90.0}}}, "values": {"surface_energy_J_per_m2": 0.72, "ionisation_energy_eV": 6.18, "electron_affinity_eV": 4.3, "ionisation_energy_hse06_eV": 6.56, "electron_affinity_hse06_eV": 4.12, "work_function_eV": 4.16, "gap_at_face_eV": 0.0, "tensile_surface_stress_averaged_over_directions_N_per_m": -0.1, "outer_atoms_move_out_from_slab_middle_A": {"Zn": {"least": -0.9, "greatest": -0.45}, "Se": 0.23}}, "measured": ["Measured on ZnSe (cubic, F-43m): electron affinity 4.09 eV.", "Measured on ZnSe (F-43m): electron affinity 4.09 eV (300 K).", "Measured on ZnSe (F-43m): electron affinity 4.06 eV.", "Measured on ZnSe (F-43m): ionisation energy 6.82 eV (vacuum-cleaved surface).", "Measured on ZnSe (F-43m): surface energy 0.6 J/m² ((110) face, fracture energy, fracture experiments).", "Measured on ZnSe (F-43m): work function 4.84 eV."], "ground_state": {"method": "r²SCAN", "program": "dft", "energy_above_hull_meV_per_atom": 0, "magnetic_order": "none"}, "notes_on_the_results": {"notes": ["Relaxing moves Zn atoms by up to 1.2 Å, so the values are of a face that has rearranged, and may no longer end as it was cut.", "The face has states of its own at the Fermi level. Moments or a larger reconstruction could open a gap and lower the energy.", "In the slab's middle the Fermi level lies 0.1 eV above the crystal's gap. In a thick crystal, charge would pass between the face and the inside and bend the bands, so the ionisation energy and the affinity may be too high by about as much.", "HSE06 was run on a mesh that is coarse for a slab with no gap, so its band edges are less sure.", "Another cut of this face gives 0.65 J/m²."]}, "run_times": {"this_property": ["The learned potential PET-OMat, first guess at the structure, which DFT may not use (12 atoms): 9 s on 4 vCPUs (Intel Xeon).", "The learned potential PET-OMat, screening and relaxations of candidate slabs, 3 runs (at most 128 atoms): from 49 s (1 face) to 3.9 min (13 faces) on 16 vCPUs (Intel Xeon), summing to 6.3 min.", "r²SCAN relaxation in a fixed cell, 11 runs (cell with vacuum): from 23 s (36 atoms, 4 k-points, 7 steps) to 3.6 min (144 atoms, 2 k-points, 5 steps) on 16 vCPUs, summing to 13 min.", "r²SCAN single point, 13 runs: from 19 s (36 atoms, 10 k-points, cell with vacuum) to 4.2 min (144 atoms, 4 k-points, cell with vacuum) on 16 vCPUs, summing to 19 min.", "r²SCAN single point, 7 runs: from 23 s (12 atoms, 72 k-points) to 2.2 min (36 atoms, 10 k-points, cell with vacuum) on 4 vCPUs (Intel Xeon), summing to 8.0 min.", "r²SCAN single point with band energies, 5 runs (cell with vacuum): from 89 s (60 atoms, 14 k-points, bands at 15 k-points) to 13 min (144 atoms, 4 k-points, bands at 9 k-points) on 16 vCPUs, summing to 29 min.", "r²SCAN single point with band energies, 2 runs (12 atoms, bands at 1 k-point): 13 s (50 k-points) and 16 s (72 k-points) on 4 vCPUs (Intel Xeon).", "HSE06 single point (12 atoms, 72 k-points): 30 s on 16 vCPUs (AMD EPYC).", "HSE06 single point, 5 runs (cell with vacuum): from 99 s (36 atoms, 4 k-points) to 8.2 min (36 atoms, 10 k-points) on 16 vCPUs, summing to 21 min.", "Together these used 24 vCPU-hours.", "These runs were for 5 cuts of its faces together."]}}